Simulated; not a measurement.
{"formula": "Tl3PS4", "space_group": "Pnma", "property": "relaxed structure and ground state", "method": {"name": "optB86b-vdW", "program": "VASP 6.6.1", "in_general": "The crystal is relaxed with density functional theory in VASP, a plane-wave PAW code, using optB86b-vdW, a nonlocal van der Waals functional, with spin. DFT starts from a learned potential's guess (PET-MAD or PET-OMat) where that lies near the starting structure, and from the starting structure too where the guess goes far. A few collinear magnetic orders are tried wherever a moment survives, and the relaxation keeps the starting symmetry unless such an order lowers it. All this is at 0 K, for perfectly ordered crystals, without zero-point energy, spin–orbit coupling or a Hubbard U. VASP gives the energies, forces and stresses, and our own optimiser moves the atoms and the cell, with the stress corrected for the finite cutoff.", "caveats": ["Spin–orbit coupling, which is left out, may narrow this gap. In our tests on 202 insulators with thallium, pooled over methods from PBE and r²SCAN to hybrids and G₀W₀, it took 0.15 eV off the gap in the median, and up to 1.0."]}, "structure": {"cell": {"a": 8.79, "b": 10.784, "c": 9.025}, "sites": [["Tl", "4c", 0.1183, 0.25, 0.1099], ["Tl", "8d", 0.0572, 0.5481, 0.3035], ["P", "4c", 0.2225, 0.25, 0.5275], ["S", "4c", 0.0065, 0.25, 0.4371], ["S", "4c", 0.199, 0.25, 0.7575], ["S", "8d", 0.1603, 0.5928, 0.9657]], "relaxed_in": "optB86b-vdW", "starting_structure": "a measured one from the Crystallography Open Database", "before_relaxation": {"space_group": "Pnma", "cell": {"a": 8.733, "b": 10.849, "c": 8.959}, "sites": [["Tl", "4c", 0.1219, 0.25, 0.1115], ["Tl", "8d", 0.0551, 0.5488, 0.3029], ["P", "4c", 0.224, 0.25, 0.527], ["S", "4c", 0.011, 0.25, 0.438], ["S", "4c", 0.202, 0.25, 0.755], ["S", "8d", 0.16, 0.5964, 0.965]]}}, "values": {"volume_Å3_per_atom": 26.73, "density_g_per_cm3": 6.0, "formation_energy_eV_per_atom": -0.445, "band_gap_eV": 1.89, "least_direct_gap_eV": 1.89, "magnetic_order": "none"}, "measured": ["Measured at an unlisted temperature: a = 8.733 Å, b = 10.849 Å and c = 8.959 Å (Bulletin de la Societe Chimique de France, page 429, 1981; COD 1530880). The relaxed volume is 0.8% larger. In the measured cell, the relaxed fractional coordinates put every atom within 0.04 Å of its measured place."], "notes_on_the_results": {"notes": ["Relaxed Tl₃PS₄: space group Pnma, 32 atoms in the primitive cell, 26.73 Å³ per atom, 6.00 g/cm³", "Neighbours: Tl1 has 5 S at 3.05 to 3.44 Å and 2 Tl at 3.70 Å [2 more S at 3.94 Å]. Tl2 has 7 S at 3.08 to 3.46 Å and 1 Tl at 3.70 Å [1 more S at 4.09 Å]. P has 4 S (2 at 2.06, 1 at 2.07 and 1 at 2.09 Å). S1 has 1 P at 2.07 Å and 6 Tl at 3.11 to 3.46 Å. S2 has 1 P at 2.09 Å and 5 Tl (2 at 3.08, 2 at 3.18 and 1 at 3.26 Å). S3 has 1 P at 2.06 Å and 4 Tl at 3.05 to 3.44 Å. The shortest Tl–P distance is 3.62 Å.", "Formation energy: −0.445 eV per atom, from hcp Tl (space group P6_3/mmc), black P (space group Cmce; measured enthalpies usually start from red P or else from white P, which lies higher) and orthorhombic S₈ (space group Fddd).", "Magnetism: no moments survive from a start with parallel spins.", "Band gap (optB86b-vdW): 1.89 eV, direct, at a point near k = (0, 0, 0.17). The conduction bands are as low at a point near k = (0, 0.22, 0), to within 0.01 eV. Spin–orbit coupling, which is left out, may narrow this gap. In our tests on 202 insulators with thallium, pooled over methods from PBE and r²SCAN to hybrids and G₀W₀, it took 0.15 eV off the gap in the median, and up to 1.0. Here k is in the reciprocal axes of the conventional cell."]}, "run_times": {"this_calculation": ["The learned potential PET-MAD, first guess at the structure, which DFT may not use (32 atoms): 10 s on 4 vCPUs (Intel Xeon).", "VASP, optB86b-vdW single point (32 atoms, 8 k-points, spin-polarised, light settings): 2.6 min on 32 vCPUs (AMD EPYC).", "The learned potential PET-OMat, finite-difference Hessian to precondition DFT's relaxation, 2 runs (32 atoms): 9 to 10 s each on 4 vCPUs (Intel Xeon).", "VASP, optB86b-vdW relaxation, 2 runs (32 atoms): 7.9 min (8 k-points, 5 steps) and 13 min (36 k-points, 3 steps) on 32 vCPUs (AMD EPYC).", "VASP, optB86b-vdW single point with band energies (32 atoms, 3×3×3 k-mesh, bands at 73 k-points): 1.7 h on 32 vCPUs (AMD EPYC).", "Together these used 68 vCPU-hours."]}}